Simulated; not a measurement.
{"step": "NH3* + Cl* → NH2* + HCl*", "face": "TiN(100)", "about": "Part of a network of reactions for the thermal atomic layer deposition of TiN on itself. The slab was cut from the crystal at rev-vdW-DF2's lattice (a = 4.230 Å), and is 6.4 Å thick, with its lowest 50% of atoms held and N and Ti outermost. In rev-vdW-DF2 it had the lowest surface energy of 6 endings with the film's own formula, of 6 low-index faces that aren't polar, each in its smallest cell. In rev-vdW-DF2's tests of this slab with Cl, CO and an adatom, a finer k-mesh than the energies' moved an energy of adsorption by up to 0.03 eV (1.4%), a wider cell (where the site was the same) by 0.010 eV (0.5%), and more held layers by 0.12 eV (6.2%), where the percentages are of those energies' mean size. Its low work function can bring the program's warning of density in the vacuum, but 7.5 Å more vacuum moved the energies of NH₃, NH₂ and Br by under 0.001 eV (0.1% of their binding). Vibrations are taken on a rigid slab, so by the reduced mass the stretch of a bond to one of its N, other than H's, can be a quarter or more too low.", "method": "Plane-wave PAW DFT in our DFT code. rev-vdW-DF2 made the structures and vibrations, from starts that learned potentials proposed, and r²SCAN+rVV10, optB88-vdW and RPBE are single points on those structures. optB88-vdW is close kin to rev-vdW-DF2, so their agreement shows little, and RPBE has no dispersion, so it binds large fragments too weakly. A star marks what is adsorbed. Each fragment is alone in its cell on a clean face, where a film that grows is crowded and rough. Energies are electronic, with no zero-point energy unless they say so. The slab is Ti48N48, with its lowest 48 atoms held, in a cell of 1.07 nm² by 25 Å, with a dipole correction. Its k-mesh is 2×2 shifted for structures and 3×3 for energies, which are extrapolated from a Gaussian smearing of 0.2 eV. Each energy had a search for lower electronic states. rev-vdW-DF2's also tested for a magnet, and the other methods have spin only where it found one. Wavenumbers are with the slab held still, so by the reduced mass the stretch of a bond to one of its atoms is too low, by up to about half where that atom is much the lighter. Reactants and products are each at their lowest found, and apart, from runs that aren't among those timed here. Atoms count as bonded within 1.22 times the sum of their covalent radii plus 0.1 Å, and hollows of different stacking aren't told apart.", "search": "The learned potential PET-MAD began 36 scans and 80 guesses with the bonds half made, and refined the lowest, which it also tried at 24 other places. Another learned potential climbed from 32 copies of the lowest tops. DFT tried 2 of the lowest paths, and a lower one may exist. Moves between sites and conformers are taken to be faster than the step. One calculator jumped between all these structures, which is the likely cause of any warning on its trajectory's energy.", "known_errors": ["Against 15 barriers of small molecules on Ru, Rh, Ir and NiAl, derived from measurements (three are those of functionals that match molecular beams, one of them RPBE), the mean absolute error was 0.41 eV (46% of the mean size) in rev-vdW-DF2, 0.50 (55%) in r²SCAN+rVV10, 0.35 (39%) in optB88-vdW and 0.16 (18%) in RPBE. On average rev-vdW-DF2 put the 7 from the gas 0.56 eV (77%) too low, the 5 splittings on the surface 0.29 eV (31%) too low and the 3 recombinations 0.28 eV (22%) too high. In rev-vdW-DF2, 29 differences between them of over 0.2 eV (0.87 on average) were 58% off, and 86% had the right sign. So rev-vdW-DF2 missed our pass mark (0.2 eV and 25%, with differences under 50% off and 85% right in sign). RPBE met it. Trends between faces are barely tested. No measured case had a halogen, a precursor or a large ligand, or was on Mo or a silicide.", "A random 162 steps were searched again on PET-MAD alone, about three times as hard and from another seed. In rev-vdW-DF2 its top was over 0.1 eV lower (about 14% of a typical barrier) in 24, and that much higher in 11. Only 10 of the lower ones were converged saddles that lead to the products, and those were at most 0.5 eV lower.", "As a test of the program alone, VASP made r²SCAN+rVV10 single points on the same structures for 1099 steps of smaller fragments without spin. Its barriers differed from our DFT code's by a mean 0.004 eV (0.6% of their mean size), and by at most 0.03."], "outcome": "On the lowest proposed path DFT found no saddle, and its products relaxed straight back to the reactants. The path may rise further, so the barrier is a lower bound for it. The top is no stationary point: DFT relaxed it with its reacting coordinates held where PET-MAD's path was highest, and with springs on any other bond within the adsorbate that was about to part.", "top_above_the_reactants_eV": {"rev-vdW-DF2": 1.96, "r²SCAN+rVV10": 2.08, "optB88-vdW": 1.96, "RPBE": 1.88, "range": "0.20 eV, 10% of their mean size (0.12 eV without RPBE)"}, "rates": {"about": "By transition-state theory, at kT/h over the highest in free energy of the top and the two sides, with no tunnelling, diffusion or count of equivalent paths. Where two fragments meet, a constant is per site, and is to be multiplied by both coverages. The adsorbate's atoms vibrate harmonically on a rigid slab, with imaginary modes and those under 50 cm⁻¹ raised to that, which understates the entropy of what is loosely bound.", "°C": [200, 300, 400], "forward": {"rev-vdW-DF2_zero_point_change_to_the_top_eV": -0.19, "rev-vdW-DF2_prefactor_over_the_top_at_300_°C_per_s": "3.6e+13", "log10_rate_constant_per_s": {"rev-vdW-DF2": [-5.5, -2.1, 0.4], "r²SCAN+rVV10": [-6.7, -3.1, -0.5], "optB88-vdW": [-5.4, -2.0, 0.4], "RPBE": [-4.6, -1.3, 1.0], "range": [2.1, 1.8, 1.5], "range_without_RPBE": [1.3, 1.1, 0.9]}}}, "in_rev-vdW-DF2": {"apart": {"NH3*": "N to 1 Ti", "Cl*": "Cl to 1 Ti", "NH2*": "N to 1 Ti"}, "along_the_path": {"before": {"eV_against_the_top_on_the_structures_mesh": -2.24, "parting_N1–H3_Å": 1.03, "forming_H3–Cl5_Å": 2.66, "bonded": "N to 1 Ti; Cl to 1 Ti"}, "top": {"eV_against_the_top_on_the_structures_mesh": 0.0, "parting_N1–H3_Å": 4.05, "forming_H3–Cl5_Å": 1.29, "bonded": "N to 1 Ti"}}, "at_the_top": {"bonds_to_the_slab_Å": {"N1–Ti(s)": [1.96]}, "own_bonds_Å": {"N1–H2": 1.02, "N1–H4": 1.02, "H3–Cl5": 1.29}, "bader_charge_e": -0.56, "bader_charges_e": {"N1": -1.19, "H2": 0.32, "H3": 0.27, "H4": 0.33, "Cl5": -0.29}, "work_function_eV": {"clean": 3.17, "with_it": 2.91}, "d_band_centre_of_the_bonded_atoms_when_clean_eV": 0.79, "largest_move_of_a_slab_atom_Å": 0.33, "wavenumbers_cm-1": "197i 33i 50 79 122 162 224 244 344 502 507 1469 2829 3398 3497", "structure_Å": "N1 0.00 0.00 2.14; H2 0.25 -0.80 2.72; H3 -3.66 -0.84 3.64; H4 -0.17 0.81 2.74; Cl5 -4.13 -0.03 2.75; Ti(s) 0.01 0.02 0.18"}}, "notes": ["HCl* has no energy, as it relaxed to Cl* + H*."], "doubts": ["Some of these results are doubtful; see the notes after them."], "notes_on_the_results": {"doubts": ["No minimum was found for HCl on this face, so the barrier leaves out the products. With HCl as a gas they lie 2.22 eV above the reactants in rev-vdW-DF2, and 0.25 eV above this top, so freeing it takes at least that much more.", "The minimum just before the top, with the reactants side by side, lies 0.26 eV below them apart, so the barrier from there is that much higher."]}, "run_times": ["a search for a fragment's poses with the learned potential PET-MAD (100 atoms): 111 s on 16 vCPUs (Intel Xeon).", "a search for a step's saddles with the learned potential PET-MAD (101 atoms): 2,934 s on 16 vCPUs (Intel Xeon).", "rev-vdW-DF2 search for a saddle and its ends in our DFT code, with the learned potential PET-MAD choosing the steps, 2 runs (101 atoms): 168 to 2,375 s each on 16 vCPUs (AMD EPYC, Intel Xeon).", "rev-vdW-DF2 relaxation of a slab in our DFT code (96 atoms): 72 s on 16 vCPUs (Intel Xeon).", "rev-vdW-DF2 single point on a slab in our DFT code, with a search for lower electronic states, 3 runs (96 to 101 atoms): 53 to 661 s each on 16 vCPUs (AMD EPYC, Intel Xeon).", "r²SCAN+rVV10 single point on a slab in our DFT code, with a search for lower electronic states, 2 runs (96 to 101 atoms): 141 to 348 s each on 16 vCPUs (AMD EPYC, Intel Xeon).", "optB88-vdW single point on a slab in our DFT code, with a search for lower electronic states, 2 runs (96 to 101 atoms): 53 to 188 s each on 16 vCPUs (AMD EPYC, Intel Xeon).", "RPBE single point on a slab in our DFT code, with a search for lower electronic states, 2 runs (96 to 101 atoms): 125 to 224 s each on 16 vCPUs (Intel Xeon).", "searches for saddles and their ends with a learned potential, and not DFT (101 atoms): 40 s on one shared H100.", "rev-vdW-DF2 force constants of an adsorbate by finite differences in our DFT code (101 atoms): 1,700 s on 16 vCPUs (Intel Xeon)."]}